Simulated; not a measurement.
{"formula": "C16H18AuCl2NO2", "space_group": "P-1", "property": "orbital make-up of the electronic states", "method": {"name": "r²SCAN+rVV10, with Löwdin's projections of the states", "program": "our DFT code", "known_error": "In our tests on 61 crystals, our DFT code and VASP agreed within 0.05 eV on a centre and 1 point on a share nine times in ten, but another choice of orbitals often changes a share by 10 to 60% of itself, and typically moves a centre by 0.1 eV, or by 0.3 for an early metal's d and 0.7 for a metal's p."}, "notes": ["Our DFT code projects the states on free atoms' orbitals, made orthogonal by Löwdin's method, and our own script averages over energy, so counts and shares are approximate.", "A shell's centre is the mean energy of the middle 80% of its filled states, over all its element's atoms, and its marks are the means around their 10% and 90% points. Its count includes its share of the bonds, so a formally empty shell has one too.", "Energies are from the valence-band top, and states are counted down to −12 eV. A shell may have gaps between its marks, so its centre is a mean and needn't be a level. Weight in a distant band can pull a mark far out, and the centre too.", "The shares of the highest filled and the lowest empty state are means over any states that are degenerate with them. Those within 0.3 eV can differ, since a flatter band nearby can outweigh that state.", "The rest of the states lies in shells that aren't named, such as most elements' outer s, or in no orbital, as between the atoms. Most metals' empty p shells aren't projected on, so their neighbours' counts and shares take in part of that weight.", "These states are calculated without spin–orbit coupling, which would split Au 5d.", "The remaining notes are on the crystal's structure and ground state.", "In a crystal of molecules, the gap in r²SCAN+rVV10 was typically 35 to 45% narrower than by G₀W₀ in our tests."], "caution": "Some of these results are doubtful; see the notes after them.", "values": {"filled_shells": {"N 2p": {"electrons_per_atom": 3.6, "centre_eV": -5.1, "lower_mark_eV": -10.3, "upper_mark_eV": -1.5}, "H 1s": {"electrons_per_atom": 0.7, "centre_eV": -5.63, "lower_mark_eV": -10.7, "upper_mark_eV": -2.8}, "Au 5d": {"electrons_per_atom": 9.1, "centre_eV": -3.3, "lower_mark_eV": -6.2, "upper_mark_eV": -1.6}, "C 2p": {"electrons_per_atom": 2.8, "centre_eV": -4.71, "lower_mark_eV": -8.7, "upper_mark_eV": -1.2}, "O 2p": {"electrons_per_atom": 4.7, "centre_eV": -3.05, "lower_mark_eV": -7.1, "upper_mark_eV": -0.4}, "Cl 3p": {"electrons_per_atom": 5.1, "centre_eV": -3.01, "lower_mark_eV": -6.1, "upper_mark_eV": -1.7}}, "shares_within_0.3_eV_of_the_valence_band_top_percent": {"C 2p": 80, "O 2p": 9, "Au 5d": 4, "N 2p": 3, "H 1s": 3, "the rest": 1}, "shares_within_0.3_eV_of_the_conduction_band_bottom_percent": {"C 2p": 75, "N 2p": 16, "H 1s": 2, "Au 5d": 1, "the rest": 6}, "shares_of_the_highest_filled_state_percent": {"C 2p": 88, "Au 5d": 3, "N 2p": 3, "H 1s": 2, "O 2p": 2, "the rest": 1}, "shares_of_the_lowest_empty_state_percent": {"C 2p": 80, "N 2p": 11, "H 1s": 2, "Au 5d": 1, "the rest": 6}}, "structure": {"cell": {"a": 6.956, "b": 10.703, "c": 12.213, "alpha": 108.48, "beta": 100.34, "gamma": 102.85}, "sites": [["N", "2i", 0.1462, 0.3645, 0.4249], ["H", "2i", 0.0019, 0.8228, 0.7115], ["H", "2i", 0.0343, 0.1958, 0.6494], ["H", "2i", 0.0556, 0.8983, 0.0351], ["H", "2i", 0.0865, 0.9433, 0.5729], ["H", "2i", 0.183, 0.9666, 0.2874], ["H", "2i", 0.218, 0.4441, 0.7209], ["H", "2i", 0.2302, 0.8205, 0.0936], ["H", "2i", 0.2317, 0.5448, 0.1302], ["H", "2i", 0.224, 0.6875, 0.2525], ["H", "2i", 0.2922, 0.9079, -0.0017], ["H", "2i", 0.2974, 0.2416, 0.0338], ["H", "2i", 0.3111, 0.9796, 0.4318], ["H", "2i", 0.3827, 0.6479, 0.766], ["H", "2i", 0.4121, 0.923, 0.3082], ["H", "2i", 0.4183, 0.1133, 0.1913], ["H", "2i", 0.4603, 0.6485, 0.2478], ["H", "2i", 0.4889, 0.8, 0.4332], ["H", "2i", 0.479, 0.697, 0.0131], ["Au", "2i", 0.223, 0.4795, 0.3173], ["C", "2i", 0.0015, 0.8346, 0.5373], ["C", "2i", 0.0428, 0.2308, 0.3849], ["C", "2i", 0.065, 0.2427, 0.5852], ["C", "2i", 0.0758, 0.7091, 0.9079], ["C", "2i", 0.1664, 0.8424, 0.016], ["C", "2i", 0.1703, 0.3819, 0.6261], ["C", "2i", 0.2107, 0.4421, 0.5437], ["C", "2i", 0.2943, 0.6051, 0.2258], ["C", "2i", 0.3224, 0.5863, 0.5739], ["C", "2i", 0.3333, 0.995, 0.3503], ["C", "2i", 0.3554, 0.2574, 0.9607], ["C", "2i", 0.3505, 0.6301, 0.4789], ["C", "2i", 0.4059, 0.6801, 0.6925], ["C", "2i", 0.4536, 0.1407, 0.3768], ["C", "2i", 0.4625, 0.7653, 0.505], ["C", "2i", 0.484, 0.185, 0.2835], ["O", "2i", 0.0999, 0.3033, 0.1588], ["O", "2i", 0.1705, 0.6234, 0.8867], ["Cl", "2i", 0.2371, 0.3685, 0.9139], ["Cl", "2i", 0.2926, 0.0913, 0.8429]], "relaxed_in": "r²SCAN+rVV10", "starting_structure": "a measured one from the Crystallography Open Database"}, "ground_state": {"method": "r²SCAN+rVV10", "program": "our DFT code", "energy_above_hull_meV_per_atom": 226, "magnetic_order": "none"}, "notes_on_the_results": {"notes": ["What a shell has below the lowest energy that is counted, as in the 2s bands of N, O and F, is left out, so its count can be short. That limit may run through a band here, so the marks and centres of N 2p and H 1s may depend on it.", "The remaining notes are on the crystal's structure and ground state.", "Its volume ends 5% smaller than in the measured structure from which it began. The calculation leaves out thermal and zero-point expansion."]}, "run_times": {"this_property": ["Our DFT code, r²SCAN+rVV10 single point with density of states (80 atoms, 36 k-points, 270-point k-mesh for the density of states): 7.9 min on 16 vCPUs (Intel Xeon)."]}}